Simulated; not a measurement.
{"formula": "BiPO4", "space_group": "P2_1/c", "property": "electric field gradients and quadrupole couplings", "method": {"name": "r²SCAN", "program": "dft", "known_error": "In our tests on 74 crystals, 83 quadrupole couplings of various elements lay typically 10% from the measured ones, and within 25% four times in five, though small ones can be far off."}, "notes": ["The gradients are for atoms at rest. Vzz is the tensor's principal value of largest size. A coupling is the size of eQVzz/h, for the isotope's tabulated quadrupole moment Q (Stone, IAEA, INDC(NDS)-0833, 2021, and for Bi arXiv:2503.19488). A site's number counts its element's sites in the structure's order. The gradients are calculated with harder PAW data than usual, which can change the gradients at elements other than Bi by about a tenth.", "Spin–orbit coupling is left out, which can move the gradients at and beside Bi. In our tests it moved some heavy elements' by next to nothing, and Bi's in Bi₂Se₃ by over half.", "The remaining notes are on the crystal's structure and ground state.", "With spin–orbit coupling a gap in r²SCAN is usually too narrow, so it needn't be nearer the real one than the gap without."], "structure": {"cell": {"a": 6.486, "b": 6.966, "c": 8.172, "beta": 126.43}, "sites": [["Bi", "4e", 0.1979, 0.1429, 0.2858], ["P", "4e", 0.315, 0.6623, 0.2018], ["O", "4e", 0.1418, 0.6577, 0.6233], ["O", "4e", 0.1814, 0.5067, 0.2393], ["O", "4e", 0.3542, 0.6014, 0.0376], ["O", "4e", 0.4072, 0.2042, 0.1155]], "relaxed_in": "r²SCAN", "starting_structure": "a calculated one from the Materials Project"}, "values": {"sites": {"Bi": {"Vzz_1e21_V_per_m2": -6.41, "asymmetry": 0.79, "Vzz_axis": "at 13° to its shortest bond (to O)", "isotope": "209Bi", "quadrupole_coupling_size_MHz": 65.4, "highest_NQR_line_MHz": 10.3}, "P": {"Vzz_1e21_V_per_m2": 2.12, "asymmetry": 0.79}, "O1": {"Vzz_1e21_V_per_m2": 8.27, "asymmetry": 0.6, "isotope": "17O", "quadrupole_coupling_size_MHz": 5.12, "highest_NQR_line_MHz": 1.45}, "O2": {"Vzz_1e21_V_per_m2": 8.3, "asymmetry": 0.51, "isotope": "17O", "quadrupole_coupling_size_MHz": 5.14, "highest_NQR_line_MHz": 1.47}, "O3": {"Vzz_1e21_V_per_m2": 8.17, "asymmetry": 0.78, "isotope": "17O", "quadrupole_coupling_size_MHz": 5.06, "highest_NQR_line_MHz": 1.39}, "O4": {"Vzz_1e21_V_per_m2": 8.42, "asymmetry": 0.7, "isotope": "17O", "quadrupole_coupling_size_MHz": 5.21, "highest_NQR_line_MHz": 1.45}}}, "ground_state": {"method": "r²SCAN", "program": "dft", "energy_above_hull_meV_per_atom": 0, "magnetic_order": "none"}, "notes_on_the_results": {"notes": ["By Löwdin's projections, Bi's p orbital along the axis of Vzz holds 0.47 electrons, and the two across it 0.46 each on average. These counts move charge from anions to cations, so they compare only between sites with like neighbours, and to about 0.03 electron. In our tests an imbalance of under 0.2 electron followed the gradient poorly.", "The remaining notes are on the crystal's structure and ground state.", "Without spin–orbit coupling, a wide gap in r²SCAN of an oxide of Bi is typically within about 10% of the measured edge of absorption."]}, "run_times": {"this_property": ["r²SCAN single point with electric field gradients (24 atoms, 144 k-points, 800 eV cutoff): 18 s on 16 vCPUs (AMD EPYC).", "r²SCAN single point (24 atoms, 144 k-points): 14 s on 16 vCPUs (AMD EPYC).", "Together these used 8.5 vCPU-minutes."]}}